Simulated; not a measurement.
{"formula": "Ni2B", "space_group": "C2/m", "property": "plasma frequency and Fermi velocity", "method": {"name": "r²SCAN", "program": "The DFT code and BoltzTraP2 26.3.1", "known_error": "In our tests on 28 metals, its plasma frequencies missed the measured ones by 13% in the median and were mostly too high, most of all in the magnets Fe and FeSn, at 1.7 and 2.6 times the measured."}, "notes": ["BoltzTraP2 interpolated the bands from 2974 irreducible k-points. The sums over the Fermi surface are at 300 K, without spin–orbit coupling. The plasma frequency is Drude's, unscreened. All electrons are taken to have one mean free path λ, which isn't calculated. Correlations that make electrons heavier are left out."], "values": {"plasma_frequency_eV": 4.2, "rms_fermi_velocity_1e5_m_per_s": 3.69, "resistivity_times_mean_free_path_1e-16_ohm_m2": 11.1, "lowest_plasma_frequency_eV": 3.87, "highest_plasma_frequency_eV": 4.52, "resistivity_times_mean_free_path_along_best_axis_1e-16_ohm_m2": 9.91, "resistivity_times_mean_free_path_along_worst_axis_1e-16_ohm_m2": 13.6}, "structure": {"cell": {"a": 9.437, "b": 2.892, "c": 3.975, "beta": 100.95}, "sites": [["Ni", "4i", 0.0782, 0, 0.2881], ["Ni", "4i", 0.3488, 0, 0.1729], ["B", "4i", 0.2707, 0, 0.6426]], "relaxed_in": "r²SCAN", "starting_structure": "a calculated one from the Alexandria database"}, "ground_state": {"method": "r²SCAN", "program": "dft", "energy_above_hull_meV_per_atom": 62, "magnetic_order": "none"}, "notes_on_the_results": {"notes": ["The plasma frequency is 4.52 eV normal to the ab plane, 4.21 along b and 3.87 along a, with a root mean square of 4.20. On their own k-mesh, these sums have 0.44 states per eV and atom at the Fermi level.", "The resistivity times λ is 9.91 × 10⁻¹⁶ Ω m² at 4° from the normal to the ab plane, 10.3 along b and 13.6 at 4° from a, with a harmonic mean of 11.1.", "The remaining notes are on the crystal's structure and ground state.", "The crystal lies 62 meV per atom above another structure of this formula, a measured one (COD 1511265) in space group I4/mcm."]}, "run_times": {"this_property": ["r²SCAN single point with band energies, 3 runs (6 atoms, 864 k-points): from 11 s to 13 s (both of those: bands at 320 k-points) on 4 vCPUs (AMD EPYC), summing to 36 s.", "r²SCAN single point with band energies, 3 runs (6 atoms, 864 k-points): from 10 s (bands at 1,101 k-points) to 11 s (bands at 1,487 k-points) on 16 vCPUs (AMD EPYC), summing to 31 s.", "BoltzTraP2, band interpolation and Boltzmann transport, 3 runs (6 atoms, 4 bands): from 6 s (384 irreducible k-points) to 52 s (2,974 irreducible k-points) on 4 vCPUs (Intel Xeon), summing to 67 s.", "Together these used 15 vCPU-minutes."]}}